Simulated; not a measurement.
{"formula": "GdPdPtIn", "space_group": "P6_3mc", "property": "Bader charges", "method": {"name": "r²SCAN, with Bader's analysis of the density", "program": "our DFT code", "known_error": "In our tests on over 100 crystals, our DFT code's and VASP's mean charges of an element differed by 0.01 e in the median, and by about 0.3 e at most, in perchlorates, where our DFT code's match a calculation with all the electrons."}, "notes": ["A Bader charge is not an oxidation state: in a salt it's usually smaller, and in an alloy it also counts how the atoms share the space.", "Our own script averages the atoms' charges, and gives any maximum of the density on a bond between two like atoms of a non-metal or metalloid to those atoms.", "Electrons between the atoms, as in an electride, count as an atom's unless the density has a maximum there.", "The values leave out spin–orbit coupling.", "The remaining notes are on the crystal's structure and ground state.", "r²SCAN can choose the wrong magnetic order in a metal."], "caution": "The crystal's structure or ground state is in some doubt; see the notes after the results.", "values": {"mean_charges_e": {"Gd": 1.66, "Pd": -0.79, "Pt": -1.34, "In": 0.47}, "mean_basin_volumes_Å3": {"Gd": 17.1, "Pd": 20.9, "Pt": 24.7, "In": 19.3}}, "structure": {"cell": {"a": 4.577, "c": 9.035}, "sites": [["Gd", "2b", "1/3", "2/3", 0], ["Pd", "2b", "1/3", "2/3", 0.3356], ["Pt", "2b", "1/3", "2/3", 0.6611], ["In", "2a", 0, 0, 0.2457]], "relaxed_in": "r²SCAN", "starting_structure": "a calculated one from the Open Quantum Materials Database"}, "ground_state": {"method": "r²SCAN", "program": "our DFT code", "energy_above_hull_meV_per_atom": 0, "magnetic_order": "ferromagnetic", "kind_of_order_is_decided_in_this_method": false}, "notes_on_the_results": {"notes": ["The remaining notes are on the crystal's structure and ground state.", "The magnetic order is undecided, since the lowest states are too close to rank with confidence."]}, "run_times": {"this_property": ["Our DFT code, r²SCAN single point with Bader charges (8 atoms, 864 k-points, spin-polarised): 4.7 min on 4 vCPUs (Intel Xeon)."]}}